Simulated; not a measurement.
{"formula": "Na2MgMn2O6", "space_group": "C2/m", "property": "Bader charges", "method": {"name": "r²SCAN+U (U = 1.7 eV on Mn), with Bader's analysis of the density", "program": "our DFT code", "known_error": "In our tests on over 100 crystals, our DFT code's and VASP's mean charges of an element differed by 0.01 e in the median, and by about 0.3 e at most, in perchlorates, where our DFT code's match a calculation with all the electrons."}, "notes": ["A Bader charge is not an oxidation state: in a salt it's usually smaller, and in an alloy it also counts how the atoms share the space.", "Our own script averages the atoms' charges, and gives any maximum of the density on a bond between two like atoms of a non-metal or metalloid to those atoms.", "The remaining notes are on the crystal's structure and ground state.", "In our tests on oxides, the gap in r²SCAN with a U missed measured ones by 0.5 eV on average, and was about as often too wide as too narrow.", "r²SCAN+U can choose the wrong magnetic order, or give one to a crystal that really has none."], "caution": "The crystal's structure or ground state is in some doubt; see the notes after the results.", "structure": {"cell": {"a": 5.003, "b": 8.765, "c": 5.662, "beta": 106.68}, "sites": [["Na", "4g", 0, 0.1632, 0], ["Mg", "2c", 0, 0, 0.5], ["Mn", "4h", 0, 0.3347, 0.5], ["O", "4i", 0.2886, 0, 0.3124], ["O", "8j", 0.2353, 0.1794, 0.6878]], "relaxed_in": "r²SCAN+U (U = 1.7 eV on Mn)", "starting_structure": "a guess, made by putting other elements into another crystal's structure, and relaxing or resizing it with learned potentials"}, "values": {"mean_charges_e": {"Na": 0.88, "Mg": 1.74, "Mn": 1.98, "O": -1.24}, "mean_basin_volumes_Å3": {"Na": 8.1, "Mg": 4.4, "Mn": 6.7, "O": 14.1}}, "ground_state": {"method": "r²SCAN+U", "program": "our DFT code", "energy_above_hull_meV_per_atom": 0, "magnetic_order": "ferromagnetic", "kind_of_order_is_decided_in_this_method": false}, "notes_on_the_results": {"notes": ["The remaining notes are on the crystal's structure and ground state.", "The magnetic order is undecided, since the lowest states are too close to rank with confidence.", "The gap depends on the order: in r²SCAN+U and on the same k-points, another state, with opposed spins and no net moment, has a gap that is 0.13 eV wider."]}, "run_times": {"this_property": ["Our DFT code, r²SCAN+U single point with Bader charges (11 atoms, 360 k-points, spin-polarised): 34 s on 16 vCPUs (Intel Xeon)."]}}